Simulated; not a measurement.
{"formula": "Al2O3", "space_group": "R-3c", "property": "point defect", "of": {"defect": "V on Al's site"}, "method": {"name": "r²SCAN supercell at one k-point, searched from several starting structures in PBEsol, relaxed in VASP, given its energies by single points in our DFT code, corrected for its size, and set against HSE06's band edges, with VASP's changes of energy in a larger supercell of 190 atoms", "program": "VASP 6.6.1 for the supercells' structures, with our DFT code for their energies, our DFT code for the band edges and the permittivity, and pydefect 0.10.1 for the correction", "known_error": "Twenty-nine levels of Ti to Cu, nearly all in tetrahedral semiconductors, were 0.2 eV from measured ones on average, but both in gaps of over 3.5 eV were 0.8 too high; formation energies were 0.5 eV off for Schottky and Frenkel pairs, nearly all in halides, and a like calculation of neutral oxygen vacancies was 0.8 eV off; those tests had no larger supercell. All those tests but the oxygen vacancies' had VASP's energies for the supercells, and not our DFT code's. The cells weren't relaxed again in our DFT code, which would usually change the energies only slightly. A capture's relaxation and emission peak are more sensitive to that."}, "notes": ["Charges from +2 to −2 were calculated, in a supercell of 80 atoms whose images lie 9.5 Å apart. There, at one mean-value k-point, away from Γ, VASP relaxed 27 defect structures with PBEsol, and then, with r²SCAN, the best at each charge that the defect held. A relaxation stops, often at its first step in the second functional, once it is predicted to gain under 4 meV more in the first or 8 meV in the second, and that gain is counted. One that runs out of steps may have up to 50 meV left. The size correction (after Kumagai and Oba) uses a static permittivity of 9.3 to 11.3 by axis.", "Where V has a partly filled d or f shell, its levels are less sure, since r²SCAN misplaces such a shell.", "The remaining notes are on the crystal's structure and ground state.", "The gap in r²SCAN is typically 20 to 30% too narrow, by our tests."], "caution": "Some of these results are doubtful; see the notes after them.", "structure": {"cell": {"a": 4.759, "c": 12.995}, "sites": [["Al", "12c", 0, 0, 0.1481], ["O", "18e", 0.3064, 0, 0.25]], "relaxed_in": "r²SCAN", "starting_structure": "a measured one from the Crystallography Open Database"}, "values": {"host_band_gap_eV": 8.09, "stable_charges": [2, 1, 0, -1], "transition_levels": [{"charges": "+2/+1", "above_valence_band_eV": 1.98, "below_conduction_band_eV": 6.11}, {"charges": "+1/0", "above_valence_band_eV": 3.14, "below_conduction_band_eV": 4.96}, {"charges": "0/-1", "above_valence_band_eV": 5.27, "below_conduction_band_eV": 2.83}], "formation_energy_with_fermi_level_at_valence_band_top_eV": {"+2": -4.56, "+1": -2.58, "0": 0.56, "-1": 5.83}, "formation_energy_with_fermi_level_in_mid_gap_eV": 0.56, "growth_for_these_energies": {"favours_the_defect": "most", "chemical_potentials_from_elements_at_0_K_eV": {"V": -1.5, "Al": -3.14}, "in_equilibrium_with": ["solid V₂O₃ from the Materials Project"]}, "unpaired_electrons": {"+2": 0, "+1": 1, "0": 2, "-1": 3}, "capture_of_a_carrier": {"charge_before": 1, "captures": "electron", "zero_phonon_line_eV": 4.96, "relaxation_energy_eV": 1.21, "mean_phonon_energy_meV": 95, "huang_rhys_factor": null, "classical_barrier_to_nonradiative_capture_eV": null, "emission_peak_if_radiative_eV": 3.75, "emission_width_at_300_K_eV": 0.82}}, "ground_state": {"method": "r²SCAN", "program": "our DFT code", "energy_above_hull_meV_per_atom": 0, "magnetic_order": "none"}, "notes_on_the_results": {"notes": ["Aligned by the mean electrostatic potential, HSE06's valence-band top lies 0.89 eV below r²SCAN's, and its conduction-band bottom 0.05 eV above r²SCAN's, whose gap is 7.16 eV with the supercell's settings. Unless it is said below, a deep level stays put while those edges move, so its depth changes by that edge's shift.", "The formation energies and levels are from single points in our DFT code with r²SCAN, at the same k-point, on the structures that VASP relaxed: the perfect cell's and the defect's at charges of +2, +1, 0, −1 and −2. The elements' energies are our DFT code's too, as the chemical potentials are. The structures, the spins, the orbitals that decide which states count, the changes in the larger supercell and the relaxation that follows a capture are VASP's. So are r²SCAN's own gap and band edges above.", "With r²SCAN, VASP also relaxed the states that are stable or nearly so in a larger supercell, of 190 atoms whose images lie 12.7 Å apart, and corrected them likewise. That changed their energies by −0.02 eV at +2, 0.00 eV at +1, −0.01 eV at 0 and −0.05 eV at −1. The results include those changes, while the structures, the relaxation that follows a capture and any other state's energy are the first cell's. Counting from the valence-band top, the first cell alone gave (+2/+1) at 1.97 eV; (+1/0) at 3.15 eV; (0/−1) at 5.30 eV.", "At a charge of +2, it has 6 O at 1.78 to 1.98 Å, where Al had 6 O at 1.86 to 1.97 Å. At a charge of +1, with one unpaired electron and 92% of the atoms' spin on one V, it has 6 O at 1.81 to 2.00 Å, where Al had 6 O at 1.86 to 1.97 Å. At a charge of 0, with two unpaired electrons and 98% of the atoms' spin on one V, it has 6 O at 1.95 to 2.05 Å, where Al had 6 O at 1.86 to 1.97 Å. At a charge of −1, with three unpaired electrons and 97% of the atoms' spin on one V, it has 6 O at 2.03 to 2.09 Å, where Al had 6 O at 1.86 to 1.97 Å.", "At a charge of +1 the defect can capture an electron from the conduction-band bottom, which frees 4.96 eV. The atoms then move, by 1.0 amu^½ Å in mass-weighted distance, and give 1.21 eV to phonons, so the emission peaks at 3.75 eV. Of that relaxation, 0.50 eV is the correction for the cell's size, mostly for the ions' polarisation beyond it. The motion and its forces are only those within the cell. By the forces that set off that motion, the phonons' mean energy is 95 meV. That makes the band 0.80 eV wide at half its height in the cold, and 0.82 eV at 300 K. The classical barrier to capture and the Huang–Rhys factor are too sensitive to the small forces that were left on the initial structure to be given. Any error in HSE06's gap passes into these energies. Stiff modes rule the phonons' mean energy, so a Huang–Rhys factor made from it would be a lower bound. This isn't the light of a transition within V's own d or f shells, which wasn't calculated. In our tests in GaN, this method's emission peaks were 0.15 to 0.9 eV too low.", "With the Fermi level at the valence-band top, the formation energy is 17.10 eV at a charge of −2. By these runs that charge is never stable, and in a larger cell the defect may not keep it.", "O₂ is taken as no richer than at 1000 K and 1 bar, and all else is at 0 K. With the Fermi level less than 2.58 eV above the valence-band top, or less than 2.27 eV below the conduction-band bottom, its energy is below zero, so it would form until it had pushed the Fermi level back.", "Only the nearest neighbours are listed, so longer bonds may be left out. HSE06 often makes so wide a gap too narrow, by a few tenths of an eV or, in the widest, by over 2 eV, so levels may lie further from one edge or both than is given, and one just inside the true gap may be missed. The edges' error also passes into the formation energies of charged states, and of those with a shallow or localised carrier."]}, "run_times": {"this_property": ["Our DFT code, r²SCAN single point, 7 runs: from 6 s (10 atoms, 100 k-points) to 66 s (80 atoms, 1 k-point, spin-polarised) on 4 vCPUs (Intel Xeon), summing to 4.1 min.", "Our DFT code, HSE06 single point with band energies (10 atoms, 4×4×4 k-mesh, bands at 1 k-point): 9 s on 16 vCPUs (AMD EPYC).", "Our DFT code, r²SCAN single point with band energies (10 atoms, 6×6×6 k-mesh, bands at 4 k-points): 5 s on 4 vCPUs (Intel Xeon).", "Our DFT code, r²SCAN DFPT Γ-point phonons, permittivity and Born charges with their ground state (10 atoms, 100 k-points, 100-point k-mesh for the density and further k-points of its own for the field's response): 9 s on 16 vCPUs (AMD EPYC).", "pydefect, finite-size charge corrections, 26 runs: 1 to 3 s each on 4 vCPUs (AMD EPYC), summing to 54 s.", "Its runs, timed or not, include those on the perfect crystal, and any on an element, but not those behind its hull of competing phases."]}}